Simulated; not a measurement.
{"film": "hydrogenated amorphous silicon carbide (SiC:H) with 42% H", "gas": "Xe", "method": "Plane-wave PAW DFT in VASP 6.6.1, at Γ, in fixed periodic cells with one neutral molecule or atom of the gas. The learned potential PET-MAD-S 1.6, with D3, proposed the sites and paths, and chose the optimiser's steps. Any structure here was then relaxed on r²SCAN+rVV10's own forces, with a cutoff of 400 eV and VASP's standard PAW datasets for most non-metals. Those settings also gave the vibrations, and leave multiple bonds such as N₂'s about 1% too long. Energies are single points at those structures, with more accurate datasets and a cutoff of 600 eV, in r²SCAN+rVV10, rev-vdW-DF2, PBE0-D3(BJ) and r²SCAN. The last lacks long-range dispersion, and any of them may prefer another site or path than the first's. Spin is assumed to be absent. Energies have no zero-point or thermal term, unless they say so.", "cells": "The film is modelled by 5 periodic cells, with no surface, which were chosen from 12 for a low energy and a wide gap. Each was built from chosen groups, with no dangling bond, by Wooten, Winer and Weaire's bond switching on our own rough springs, at a chosen 1.95 g/cm³, so its chemistry is assumed, and a deposited film has more defects. The learned potential PET-MAD-S 1.6 then relaxed each, with or without a brief anneal, and kept whichever of 70 or more local disturbances lowered it, and r²SCAN+rVV10 relaxed it to zero stress. This case tried 5 of them, with their atoms relaxed again in VASP.", "check_against_measurements": "This case has no verdict of its own. r²SCAN+rVV10's medians, with zero-point energy, were compared with measurements by marks that were set beforehand. For He, Ne, H₂, O₂, Ar and N₂ in plain, melt-quenched amorphous SiO₂ they're 0.07 eV from silica glass's heats of solution on average, and five bind too strongly. That passes the mark of 0.1 eV, but is 64% of their mean size, so it shows little more than that they're small. SiO₂ of ordinary density that was built by bond switching does the same.", "known_errors": "These are in r²SCAN+rVV10, with percentages of the values' mean size. A case's cells scatter by 0.12 eV (33%) on average, as a standard deviation, so a median of five is itself rough. In cells of 22 films, nearly all of light elements, eight k-points, relaxing at the final settings, or single points in a second code (our DFT code) each moved the value by at most 0.006 eV (under 2%) on average, as did eight copies of the cell with one molecule, in the learned potential. A harder search from another seed found a site more than 0.05 eV lower in 1 of 30 cells, by 0.38 eV (57% of that one).", "film_alone": {"atoms_in_a_cell": {"Si": 40, "C": 44, "H": 60}, "density_g_per_cm3": 1.96, "median_gap_at_Γ_eV": {"r²SCAN+rVV10": 3.07, "rev-vdW-DF2": 2.79, "PBE0-D3(BJ)": 4.47, "r²SCAN": 3.1}}, "definitions": "A cell's energy of solution is that of moving one molecule or atom from the vacuum to the lowest site found in that cell, and is negative where it binds. The gas has to stay whole, with no new covalent bond, though it may bind to a metal's ion, and H₂O, NH₃, HF and H₂ to any cation. The potential relaxed it from dozens of starts in each cell, and r²SCAN+rVV10 from the lowest few of those. A real film also has rare sites that cells so small lack, which could hold the first of a gas more tightly. The gas's vibrations are harmonic, with the film held. One whose force constant is negative or under 0.05 eV/Å² is listed as soft, and is raised to that wherever it's used. The film's strain energy is that of its atoms as they stand, with the gas taken away, minus the relaxed film's. Two of the film's atoms count as bonded up to 0.33 Å beyond their covalent radii's sum, but not a metal to a metal, Si or Ge, nor two cations that only share an edge. A bond is listed as broken or made only if their distance also changes by more than 0.5 Å.", "cells_with_a_value": 5, "median_energy_of_solution_eV": {"r²SCAN+rVV10": 0.6, "rev-vdW-DF2": 0.66, "PBE0-D3(BJ)": 0.38, "r²SCAN": 1.0}, "methods_with_dispersion_agree": {"on_the_sign": true, "spread_eV": 0.28, "as_a_percent_of_r²SCAN+rVV10's": 47}, "r²SCAN+rVV10's_median_with_the_gas's_zero-point_energy_eV": 0.61, "by_cell": {"cell 1": {"energy_above_the_free_gas_eV": {"r²SCAN+rVV10": 0.66, "rev-vdW-DF2": 0.68, "PBE0-D3(BJ)": 0.41, "r²SCAN": 1.11}, "r²SCAN+rVV10": {"zero-point_energy_above_the_free_gas's_eV": 0.02, "gas's_wavenumbers_per_cm": [70, 80, 130], "nearest_contacts_Å": "Xe···H 2.53, Xe···H 2.60, Xe···H 2.84, Xe···H 2.85, Xe···H 2.87, Xe···H 2.89", "gas's_Bader_charge": 0.04, "from_its_centre_to_the_untouched_film's_nearest_atom_Å": 2.2, "film's_largest_move_Å": "H 0.34", "film's_strain_energy_eV": 0.23, "film's_bonds_changed": "none", "film's_atoms_within_4_Å_of_that_centre": "H 0.08 1.15 -2.25; H -0.13 -2.36 1.07; H -0.68 -1.94 -1.96; H 1.68 1.55 1.71; H 2.32 -0.09 -1.69; H -0.07 2.89 0.14; H -0.15 1.89 2.29; H 2.56 -1.39 0.78; H -2.19 1.22 -1.80; H 2.83 1.20 -0.58; H 0.78 -1.05 -2.85; H -1.64 2.65 -0.55; C -1.12 -2.70 1.38; H 1.58 -2.94 -0.03; C -0.71 3.22 -0.69; Si -1.59 -1.35 2.67; C -2.82 -0.18 1.91; C 3.09 0.66 -1.50; Si 0.12 2.61 -2.35; C -0.02 -0.71 3.49; Si 1.83 -0.55 3.00; C 2.35 1.16 2.48; C -0.95 -2.99 -1.81; C 2.70 -1.69 1.82; Si -2.00 -3.09 -0.29; C -0.91 2.02 3.06; Si -2.59 1.59 2.36; C -3.33 -1.76 -0.86; C -2.55 0.87 -2.78"}}, "cell 2": {"energy_above_the_free_gas_eV": {"r²SCAN+rVV10": 1.14, "rev-vdW-DF2": 1.24, "PBE0-D3(BJ)": 0.86, "r²SCAN": 1.56}, "r²SCAN+rVV10": {"zero-point_energy_above_the_free_gas's_eV": 0.02, "gas's_wavenumbers_per_cm": [80, 80, 120], "nearest_contacts_Å": "Xe···H 2.42, Xe···H 2.68, Xe···H 2.75, Xe···H 2.78, Xe···H 2.86, Xe···H 2.87", "gas's_Bader_charge": 0.05, "from_its_centre_to_the_untouched_film's_nearest_atom_Å": 1.5, "film's_largest_move_Å": "H 1.54", "film's_strain_energy_eV": 0.65, "film's_bonds_changed": "none", "film's_atoms_within_4_Å_of_that_centre": "H -0.30 2.08 1.20; H 1.56 -1.56 -1.53; H -2.47 -1.14 -0.39; H 0.68 -0.52 -2.64; H 1.66 -0.65 2.23; H -0.36 -2.05 1.97; H 1.69 2.30 -0.45; H -0.64 -2.94 -0.97; C 1.59 -1.12 -2.53; C 0.40 -2.76 1.62; H -1.02 0.62 3.03; C -1.02 2.89 1.13; H 3.11 -1.10 -0.25; H -1.28 2.62 -1.58; H -1.84 1.07 -2.59; Si 2.11 -1.97 1.82; Si -2.09 2.78 -0.34; Si -3.32 -0.21 -1.18; H -1.72 -0.62 -3.03; H 0.94 1.39 -3.24; C -3.40 1.44 -0.27; C -2.44 0.18 -2.81; Si -0.06 -3.73 0.14; H 3.14 1.76 1.04; H -3.26 -0.17 1.85; Si 2.54 2.47 -1.64; C 3.50 -1.80 0.51"}}, "cell 3": {"energy_above_the_free_gas_eV": {"r²SCAN+rVV10": 0.1, "rev-vdW-DF2": 0.13, "PBE0-D3(BJ)": -0.04, "r²SCAN": 0.49}, "r²SCAN+rVV10": {"zero-point_energy_above_the_free_gas's_eV": 0.01, "gas's_wavenumbers_per_cm": [30, 60, 100], "nearest_contacts_Å": "Xe···H 2.63, Xe···H 2.71, Xe···H 2.88, Xe···H 2.91, Xe···H 2.93, Xe···H 3.00", "gas's_Bader_charge": 0.03, "from_its_centre_to_the_untouched_film's_nearest_atom_Å": 2.51, "film's_largest_move_Å": "H 0.33", "film's_strain_energy_eV": 0.11, "film's_bonds_changed": "none", "film's_atoms_within_4_Å_of_that_centre": "H -1.01 -2.43 -0.16; H 1.02 2.24 -1.13; H 0.94 -1.67 2.16; H -1.10 0.66 2.61; H 0.51 2.86 0.38; H 1.16 -2.47 -1.23; H -1.68 -1.84 -1.75; H -1.35 2.16 -1.68; H 2.68 0.13 1.73; H -1.72 -0.43 -2.82; C 0.81 3.18 -0.63; H -3.28 0.39 -0.74; H 3.05 1.03 -1.16; H -1.67 -2.26 1.98; H 1.93 2.55 1.77; H 0.73 -1.14 -3.43; C -2.15 -1.42 -2.65; H 2.75 -2.61 0.27; C -1.93 0.51 3.31; H -2.03 3.17 0.89; H 0.71 2.36 -3.01; Si -0.96 3.55 -1.28"}}, "cell 4": {"energy_above_the_free_gas_eV": {"r²SCAN+rVV10": -0.39, "rev-vdW-DF2": -0.39, "PBE0-D3(BJ)": -0.47, "r²SCAN": 0.0}, "r²SCAN+rVV10": {"zero-point_energy_above_the_free_gas's_eV": 0.01, "gas's_wavenumbers_per_cm": [40, 50, 60], "nearest_contacts_Å": "Xe···H 2.90, Xe···H 3.00, Xe···H 3.01, Xe···H 3.07, Xe···H 3.10, Xe···H 3.14", "gas's_Bader_charge": 0.03, "from_its_centre_to_the_untouched_film's_nearest_atom_Å": 2.87, "film's_largest_move_Å": "H 0.04", "film's_strain_energy_eV": 0.01, "film's_bonds_changed": "none", "film's_atoms_within_4_Å_of_that_centre": "H -1.80 2.23 0.46; H -1.85 -2.34 -0.28; H -1.19 -1.41 -2.38; H 1.52 2.54 -0.84; H -0.60 -2.43 1.82; H 2.20 -1.98 1.04; H 0.44 2.16 -2.32; H 2.98 -0.86 -0.97; H 0.52 0.45 3.23; H 3.09 0.34 1.31; H -2.12 0.99 -2.64; H 0.39 0.85 -3.47; H 1.32 2.92 1.83; H 0.12 -3.66 -0.54; H -3.02 0.72 2.04; H 3.08 1.57 -1.57; C -1.88 3.32 0.44; C 0.06 -2.88 2.58; C 0.21 1.93 -3.37; H 2.19 -0.10 -3.22; H 0.29 -0.86 -3.87"}}, "cell 5": {"energy_above_the_free_gas_eV": {"r²SCAN+rVV10": 0.6, "rev-vdW-DF2": 0.66, "PBE0-D3(BJ)": 0.38, "r²SCAN": 1.0}, "r²SCAN+rVV10": {"zero-point_energy_above_the_free_gas's_eV": 0.01, "gas's_wavenumbers_per_cm": [50, 70, 120], "nearest_contacts_Å": "Xe···H 2.44, Xe···H 2.46, Xe···H 2.64, Xe···H 2.68, Xe···H 2.69, Xe···H 2.99", "gas's_Bader_charge": 0.05, "from_its_centre_to_the_untouched_film's_nearest_atom_Å": 2.22, "film's_largest_move_Å": "H 0.35", "film's_strain_energy_eV": 0.23, "film's_bonds_changed": "none", "film's_atoms_within_4_Å_of_that_centre": "H 2.42 0.12 -0.25; H -0.88 -2.25 -0.49; H -2.46 -0.58 0.74; H 1.29 1.59 1.73; H -2.43 0.25 -1.12; H -0.58 0.65 2.85; H -1.66 1.68 -1.84; H 0.62 2.90 0.80; H 2.22 -0.51 2.07; H -0.27 -1.32 2.78; H -2.23 1.44 1.71; H 1.52 2.60 -1.09; H 2.58 -0.08 -1.98; C -2.46 0.96 -1.94; C 3.15 -0.09 -1.04; C 1.17 2.68 1.73; C -1.52 -3.11 -0.72; C -3.27 -1.29 0.92; H 2.71 -2.41 0.30"}}}, "run_times": ["r²SCAN+rVV10 relaxation and vibrations of the free gas, in VASP (1 atoms): 48 s on 16 vCPUs (AMD EPYC).", "single points in r²SCAN+rVV10, then rev-vdW-DF2, then r²SCAN, then PBE0-D3(BJ), in VASP, 16 runs (1 to 145 atoms): 169 to 1,911 s each on 16 vCPUs (AMD EPYC, Intel Xeon).", "r²SCAN+rVV10 relaxation of the film alone, in VASP, 11 runs (144 atoms): 176 to 715 s each on 16 vCPUs (AMD EPYC, Intel Xeon).", "the search for sites and paths with the learned potential PET-MAD-S 1.6, 5 runs (145 atoms): 2,314 to 7,941 s each on 16 vCPUs (AMD EPYC).", "r²SCAN+rVV10 relaxation of the gas at a site, in VASP, 10 runs (145 atoms): 116 to 380 s each on 16 vCPUs (AMD EPYC, Intel Xeon).", "r²SCAN+rVV10 search for the saddle at a top, in VASP, 12 runs (145 atoms): 226 to 811 s each on 16 vCPUs (AMD EPYC, Intel Xeon).", "r²SCAN+rVV10 relaxations from both sides of the highest top, in VASP, 5 runs (145 atoms): 1,422 to 2,006 s each on 16 vCPUs (AMD EPYC, Intel Xeon).", "single points in r²SCAN+rVV10, in VASP, 10 runs (144 atoms): 188 to 334 s each on 16 vCPUs (AMD EPYC, Intel Xeon).", "r²SCAN+rVV10 vibrations of the gas in the held film, in VASP, 10 runs (145 atoms): 309 to 566 s each on 16 vCPUs (AMD EPYC, Intel Xeon)."]}